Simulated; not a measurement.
{"formula": "Ca2ZnGa", "space_group": "Amm2", "property": "Bader charges", "method": {"name": "r²SCAN, with Bader's analysis of the density", "program": "our DFT code", "known_error": "In our tests on over 100 crystals, our DFT code's and VASP's mean charges of an element differed by 0.01 e in the median, and by about 0.3 e at most, in perchlorates, where our DFT code's match a calculation with all the electrons."}, "notes": ["A Bader charge is not an oxidation state: in a salt it's usually smaller, and in an alloy it also counts how the atoms share the space.", "Our own script averages the atoms' charges, and gives any maximum of the density on a bond between two like atoms of a non-metal or metalloid to those atoms.", "Electrons between the atoms, as in an electride, count as an atom's unless the density has a maximum there."], "structure": {"cell": {"a": 4.508, "b": 3.99, "c": 11.444}, "sites": [["Ca", "2a", 0, 0, 0], ["Ca", "2b", 0.5, 0, 0.2922], ["Zn", "2a", 0, 0, 0.7056], ["Ga", "2b", 0.5, 0, 0.5816]], "relaxed_in": "r²SCAN", "starting_structure": "a calculated one from the Open Quantum Materials Database"}, "values": {"mean_charges_e": {"Ca": 1.32, "Zn": -1.2, "Ga": -1.43}, "mean_basin_volumes_Å3": {"Ca": 16.4, "Zn": 33.7, "Ga": 36.5}}, "ground_state": {"method": "r²SCAN", "program": "our DFT code", "energy_above_hull_meV_per_atom": 23, "magnetic_order": "none"}, "run_times": {"this_property": ["Our DFT code, r²SCAN single point with Bader charges (4 atoms, 2,112 k-points): 66 s on 4 vCPUs (Intel Xeon)."]}}